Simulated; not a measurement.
{"formula": "Zn4(P2S6)3", "space_group": "C2/m", "property": "spin–orbit splittings at the band edges", "method": {"name": "r²SCAN with spin–orbit coupling", "program": "dft", "known_error": "In our tests on 11 semiconductors with no atom heavier than tellurium, r²SCAN's split-off energies were typically 5% under the measured ones (in Carrier and Wei, arXiv:cond-mat/0403409), while its gaps are usually too narrow, and its spin splittings have had only one test against measurement (Sakano et al., arXiv:1205.3005)."}, "notes": ["The bands, and so the gap, were made self-consistent with spin–orbit coupling, with no atom moved.", "The crystal has an inversion, which with time reversal keeps every level twofold, so no band's spins are split.", "Coordinates of k are in the reciprocal axes of the conventional cell.", "The remaining notes are on the crystal's structure and ground state.", "The gap in r²SCAN+rVV10 is typically 20 to 30% too narrow, by our tests."], "values": {"r²SCAN_gap_without_the_coupling_eV": 1.99, "r²SCAN_gap_with_the_coupling_eV": 1.99, "valence_top_at": "near k = (0.58, 0, 0.06)", "conduction_bottom_at": "Γ", "valence_spin_splitting_meV": 0, "valence_spin_splitting_coefficient_α_eV_Å": 0, "conduction_spin_splitting_meV": 0, "conduction_spin_splitting_coefficient_α_eV_Å": 0}, "structure": {"cell": {"a": 18.169, "b": 10.608, "c": 6.531, "beta": 95.74}, "sites": [["Zn", "8j", 0.1255, 0.1738, 0.1751], ["P", "4i", 0.0241, 0, 0.8495], ["P", "4i", 0.2805, 0, 0.1228], ["P", "4i", 0.3751, 0, 0.7923], ["S", "4i", 0.0733, 0, 0.3441], ["S", "4i", 0.2583, 0, 0.7954], ["S", "4i", 0.3966, 0, 0.119], ["S", "8j", 0.0804, 0.1621, 0.829], ["S", "8j", 0.0842, 0.3498, 0.3419], ["S", "8j", 0.2474, 0.3383, 0.7469]], "relaxed_in": "r²SCAN+rVV10", "starting_structure": "a measured one from the Crystallography Open Database"}, "ground_state": {"method": "r²SCAN+rVV10", "program": "dft", "energy_above_hull_meV_per_atom": 0, "magnetic_order": "none"}, "notes_on_the_results": {"notes": ["Without the coupling, neither edge is a threefold level that lies clear of the other bands, so no split-off energy is given."]}, "run_times": {"this_property": ["r²SCAN single point (28 atoms, 24 k-points): 19 s on 4 vCPUs (AMD EPYC).", "r²SCAN single point (28 atoms, 64 k-points): 10 s on 16 vCPUs (AMD EPYC).", "r²SCAN single point with band energies, 3 runs (28 atoms, 24 k-points): from 8 s (bands at 11 k-points) to 14 s (bands at 47 k-points) on 16 vCPUs (AMD EPYC), summing to 34 s.", "r²SCAN+SOC single point with band energies (28 atoms, 24 k-points, with a search for the band edges over many further k-points): 35 s on 16 vCPUs (AMD EPYC).", "Together these used 22 vCPU-minutes."]}}